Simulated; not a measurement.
{"fragment": "SiF4", "formula": "SiF4", "face": "MnP-type RhSi(011)", "about": "Part of a network of reactions for the thermal atomic layer deposition of RhSi on itself. The slab was cut from the crystal at rev-vdW-DF2's lattice (a = 5.570, b = 3.107, c = 6.393 Å), and is 7.0 Å thick, with its lowest 50% of atoms held and Si outermost. In rev-vdW-DF2 it had the lowest surface energy of 38 endings of 9 low-index faces that aren't polar, each in its smallest cell, at chemical potentials midway between those of the film's equilibria with its two neighbouring solids. In rev-vdW-DF2's tests of this slab with Cl, CO and an adatom, a finer k-mesh than the energies' moved an energy of adsorption by up to 0.02 eV (1.2%), and more held layers by 0.05 eV (3.8%), where the percentages are of those energies' mean size. The film is taken to be this form of the crystal, though it may grow in another, or be amorphous.", "method": "Plane-wave PAW DFT. rev-vdW-DF2 made the structures and vibrations, from starts that learned potentials proposed, and r²SCAN+rVV10, optB88-vdW and RPBE are single points on those structures. optB88-vdW is close kin to rev-vdW-DF2, so their agreement shows little, and RPBE has no dispersion, so it binds large fragments too weakly. A star marks what is adsorbed. Each fragment is alone in its cell on a clean face, where a film that grows is crowded and rough. Energies are electronic, with no zero-point energy unless they say so. The slab is Rh48Si48, with its lowest 48 atoms held, in a cell of 1.58 nm² by 25 Å, with a dipole correction. Its k-mesh is 2×2 shifted for structures and 2×2 shifted for energies, which are extrapolated from a Gaussian smearing of 0.2 eV. Each energy had a search for lower electronic states. rev-vdW-DF2's also tested for a magnet, and the other methods have spin only where it found one. Free molecules and solids were relaxed in rev-vdW-DF2 too, in cells and meshes of their own, and each method has one cutoff for them and the slab. Atoms count as bonded within 1.22 times the sum of their covalent radii plus 0.1 Å, and hollows of different stacking aren't told apart. Wavenumbers are with the slab held still, so by the reduced mass the stretch of a bond to one of its atoms is too low, by up to about half where that atom is much the lighter.", "search": "The learned potential PET-MAD relaxed 112 starts, which were made by bringing the free molecule down onto the face, so a form that lies behind a barrier isn't among them. It then tried 96 changes to the lowest. Another learned potential relaxed 144 more starts. DFT relaxed 5 of the proposed structures.", "known_errors": ["Against 9 binding energies of H, O and small molecules on Ru, Rh and Ir, derived from measurements, the mean absolute error was 0.33 eV (29% of the mean size) in rev-vdW-DF2, 0.49 (43%) in r²SCAN+rVV10, 0.33 (29%) in optB88-vdW and 0.29 (25%) in RPBE. In rev-vdW-DF2, all of them were too strong. RPBE's error is mostly that of NH₃ and two alkanes, which it binds too weakly or not at all. In rev-vdW-DF2, 7 differences between them of over 0.2 eV (0.61 on average) were 25% off, and 100% had the right sign. So rev-vdW-DF2 missed our pass mark (0.2 eV and 25%, with differences under 50% off and 85% right in sign). Trends between faces are barely tested. No measured case had a halogen, a precursor or a large ligand, or was on Mo or a compound.", "A random 75 early fragments were searched again, about three times as hard and from another seed. In rev-vdW-DF2 that found a state over 0.1 eV lower (3% of a mean formation energy) in 6 of them, by at most 0.8 eV. The larger ones among them had had about 50 to 65 starts on PET-MAD, where later ones have 112."], "adsorption_energy_eV": {"reaction": "SiF4(g) → SiF4*", "rev-vdW-DF2": -0.23, "r²SCAN+rVV10": -0.3, "optB88-vdW": -0.32, "RPBE": 0.1, "range": "0.42 eV, 177% of their mean size (0.09 eV without RPBE)", "signs": "differ, but only by RPBE's"}, "formation_energy_eV": {"reaction": "4 HF(g) + SiH4(g) → SiF4* + 4 H2(g)", "rev-vdW-DF2": -5.38, "r²SCAN+rVV10": -5.84, "optB88-vdW": -5.68, "RPBE": -4.53, "range": "1.31 eV, 24% of their mean size (0.46 eV without RPBE)", "signs": "agree"}, "desorption": {"about": "Whole, by detailed balance with an ideal gas, assuming that every collision sticks with no barrier, on 15 sites a nm². It may react sooner. The adsorbate's atoms vibrate harmonically on a rigid slab, with imaginary modes and those under 50 cm⁻¹ raised to that, which understates the entropy of what is loosely bound.", "°C": [200, 300, 400], "rev-vdW-DF2_zero_point_change_on_adsorbing_eV": 0.02, "free_energy_of_adsorption_at_10_Pa_eV": {"rev-vdW-DF2": [0.84, 1.05, 1.25], "r²SCAN+rVV10": [0.77, 0.98, 1.18], "optB88-vdW": [0.75, 0.96, 1.17]}, "log10_rate_constant_per_s": {"rev-vdW-DF2": [12.8, 13.1, 13.2], "r²SCAN+rVV10": [12.1, 12.4, 12.7], "optB88-vdW": [11.9, 12.3, 12.6], "range": [0.9, 0.8, 0.6]}, "unbound_at_this_structure_or_too_weakly_bound_for_a_rate_in": ["RPBE"]}, "in_rev-vdW-DF2": {"bonded": "no bond to the slab", "bonds_to_the_slab_Å": "none, and the nearest contact is 3.38 Å", "own_bonds_Å": {"F1–Si2": 1.57, "Si2–F3": 1.57, "Si2–F4": 1.57, "Si2–F5": 1.57}, "bader_charge_e": -0.06, "bader_charges_e": {"F1": -0.85, "Si2": 3.31, "F3": -0.85, "F4": -0.83, "F5": -0.85}, "work_function_eV": {"clean": 4.84, "with_it": 4.84}, "largest_move_of_a_slab_atom_Å": 0.01, "wavenumbers_cm-1": "8 13 16 34 38 43 248 249 354 364 365 750 973 975 977", "structure_Å": "F1 0.00 0.00 3.12; Si2 -1.41 0.66 3.33; F3 -2.53 -0.24 2.68; F4 -1.69 0.80 4.87; F5 -1.43 2.10 2.68"}, "run_times": ["a search for a fragment's poses with the learned potential PET-MAD (101 atoms): 480 s on 16 vCPUs (AMD EPYC).", "relaxations with a learned potential, and not DFT (101 atoms): 16 s on one shared H100.", "rev-vdW-DF2 relaxation of a slab, 6 runs (96 to 101 atoms): 34 to 950 s each on 16 vCPUs (AMD EPYC, Intel Xeon).", "rev-vdW-DF2 single point on a slab, with a search for lower electronic states, 3 runs (96 to 101 atoms): 30 to 256 s each on 16 vCPUs (AMD EPYC).", "r²SCAN+rVV10 single point on a slab, with a search for lower electronic states, 2 runs (96 to 101 atoms): 135 to 138 s each on 16 vCPUs (AMD EPYC).", "optB88-vdW single point on a slab, with a search for lower electronic states, 2 runs (96 to 101 atoms): 26 to 34 s each on 16 vCPUs (AMD EPYC).", "RPBE single point on a slab, with a search for lower electronic states, 2 runs (96 to 101 atoms): 19 to 25 s each on 16 vCPUs (AMD EPYC).", "rev-vdW-DF2 force constants of an adsorbate by finite differences in the DFT code (101 atoms): 433 s on 16 vCPUs (AMD EPYC)."]}